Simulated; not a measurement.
{"material": "amorphous Al₉₄Zr₆ oxynitride with 12% N", "nominal_atomic_percent": {"Al": 38.47, "N": 7.09, "O": 51.98, "Zr": 2.46}, "how_its_cells_were_made": "The learned potential PET-MAD-S 1.6 cooled 6 melts of about 99 atoms (starting temperature 2900 to 3500 K) at 64 to 78 K/ps, with its pressure corrected to DFT's, to 45% of their starting temperature, and then to 300 K in a few ps. VASP, in r²SCAN+rVV10 without spin, then relaxed each glass's atoms and volume at 0 K. Springs kept the hot anions from pairing. So fast a quench leaves more disorder than a real glass has, and the composition may really crystallise or unmix.", "cell": "Number 1 of 6. One cell's values scatter about the glass's.", "atoms_in_the_cell": {"Al": 39, "N": 7, "O": 52, "Zr": 2}, "structure": {"method": "A learned potential's quench, last relaxed in r²SCAN+rVV10 by our DFT code.", "cubic_cell_side_angstrom": 10.34, "positions_angstrom": {"Al": [[0.39, 7.45, 3.06], [6.82, 7.74, 6.45], [7.34, 4.27, 2.65], [9.74, 0.14, 3.87], [2.15, 4.58, 9.01], [9.3, 9.29, 1.08], [4.0, 5.32, 6.47], [1.86, 10.25, 4.72], [4.69, 1.11, 2.54], [3.64, 0.66, 6.68], [8.43, 1.37, 9.31], [8.43, 8.94, 8.54], [2.72, 6.04, 1.86], [4.34, 3.94, 3.67], [3.32, 1.84, 9.72], [8.56, 5.99, 4.88], [0.75, 2.37, 7.84], [0.01, 4.46, 2.61], [1.93, 10.0, 2.0], [0.8, 7.13, 8.7], [5.77, 6.24, 3.59], [3.52, 6.73, 9.67], [4.6, 8.43, 5.01], [6.08, 2.59, 7.5], [4.51, 8.49, 1.83], [0.03, 5.14, 7.24], [4.74, 4.66, 0.84], [6.57, 0.67, 5.34], [8.32, 6.48, 1.16], [1.93, 3.23, 5.37], [5.97, 5.09, 8.46], [6.3, 10.12, 9.96], [9.76, 0.47, 6.58], [7.47, 1.25, 2.18], [6.37, 2.64, 0.01], [10.1, 8.05, 6.03], [1.73, 2.4, 2.61], [10.01, 3.9, 10.29], [6.3, 7.45, 9.5]], "N": [[4.24, 5.39, 2.55], [0.25, 9.67, 5.41], [2.39, 7.98, 8.98], [5.23, 5.99, 9.92], [3.56, 2.49, 2.86], [1.07, 0.81, 3.24], [0.38, 5.27, 9.1]], "O": [[8.59, 0.31, 7.85], [1.28, 3.93, 6.89], [8.99, 4.87, 6.21], [8.52, 8.15, 6.84], [8.46, 0.7, 5.03], [6.46, 6.61, 7.75], [7.02, 6.74, 4.96], [10.15, 8.56, 8.91], [4.53, 3.03, 10.12], [8.06, 2.08, 0.58], [1.09, 5.91, 2.54], [7.98, 7.27, 10.0], [2.38, 1.55, 5.77], [1.63, 8.63, 3.23], [6.58, 8.97, 8.55], [6.13, 0.92, 3.61], [2.54, 0.74, 0.51], [7.25, 2.47, 6.2], [3.37, 9.61, 5.5], [6.09, 4.38, 4.02], [0.71, 3.32, 1.38], [6.25, 3.8, 1.34], [5.9, 0.97, 1.11], [9.73, 2.63, 9.03], [2.81, 5.19, 0.24], [0.9, 3.49, 3.93], [9.1, 4.86, 1.17], [0.57, 6.79, 6.94], [0.64, 9.6, 0.81], [6.48, 1.34, 8.99], [3.74, 9.96, 2.43], [9.83, 7.14, 4.54], [3.47, 0.58, 8.44], [0.81, 0.59, 7.86], [5.12, 7.93, 3.38], [8.69, 10.26, 2.45], [3.22, 7.55, 1.11], [8.9, 4.77, 3.68], [4.47, 6.8, 5.65], [6.91, 3.68, 8.88], [3.18, 5.6, 8.03], [9.44, 7.69, 1.85], [3.35, 4.26, 5.17], [8.1, 2.63, 3.11], [5.23, 1.31, 6.46], [5.16, 4.15, 7.18], [2.06, 2.84, 9.01], [10.1, 2.18, 6.26], [7.09, 6.1, 2.33], [5.61, 8.7, 0.46], [6.08, 9.21, 5.69], [8.21, 9.97, 10.19]], "Zr": [[1.66, 9.79, 9.32], [8.69, 3.0, 5.08]]}}, "density": {"method": "The volume that VASP's r²SCAN+rVV10 gave after the learned potential's quench.", "known_error": "It was 4% from the measured density (root mean square) in 45 oxide glasses and dense films.", "g_per_cm3": 3.25}, "thermal_conductivity": {"method": "Calculated by the harmonic theory of Allen and Feldman, in r²SCAN+rVV10 without spin, by our plane-wave PAW DFT code. That relaxed the cell's atoms again at its volume, to 0.003 eV/Å, and found its force constants by perturbation theory, at 500 eV and Γ. They were interpolated to 4×4×4 wavevectors, with the long-ranged forces of the Born charges. A mode's diffusivity sums its couplings to the others by the heat flux, and we gave that sum's delta function a Gaussian's standard deviation of 1.5 meV, which is four spacings of the lower half of the modes. The modes have Bose–Einstein statistics, and the structure is frozen at every temperature. Anharmonicity, the long free paths of sound waves, any electrons' heat and a film's interfaces are left out.", "known_error": "It usually reads low, and it failed its check on films. For about 55 bulk oxide glasses at room temperature, it gave a median 0.8 of the measured value, and 0.65 to 1.1 for eight in ten. About a quarter of those were measured as diffusivities, which we multiplied by our own heat capacities. For 19 oxide and nitride films the median was 0.8 too, but that range was 0.5 to 1.6, and it predicted the changes between one laboratory's films no better than assuming none. In–Zn and In–Ga–Zn oxides read 0.45 to 0.75, and no oxide of Hf or Zr could be checked. Other temperatures are nearly unchecked, and the cold values can be much lower still, as Si₃N₄'s was at 100 K.", "at_300_k_w_per_m_k": 1.51, "along_x_y_and_z_at_300_k_w_per_m_k": [1.38, 1.59, 1.57], "by_temperature_w_per_m_k": {"100 K": 0.57, "150 K": 0.91, "200 K": 1.17, "250 K": 1.37, "300 K": 1.51, "400 K": 1.7, "500 K": 1.8, "600 K": 1.87}}, "dielectric_response": {"method": "Perturbation theory in r²SCAN+rVV10 by our DFT code, on a shifted 2×2×2 mesh, with the ions' part from the harmonic modes at Γ. One soft mode can dominate that part in a cell.", "known_error": "These weren't themselves checked against measurements. In 356 oxide cells both constants were a median 2% above those of a method in VASP, whose static constant erred by about 25% against measured oxides. That one was 1.6 to 1.8 times too high for five of nine films with much La or Zr, and only 0.4 to 0.6 of the four highest measured constants, those of Nb₂O₅, SrTa₂O₆, LaLuO₃ and a bismuth borate.", "electronic_dielectric_constant": 3.08, "static_dielectric_constant": 9.34, "mean_born_charges_e": {"Al": 2.75, "N": -2.2, "O": -1.93, "Zr": 4.25}}, "run_times": ["r²SCAN+rVV10 relaxation, perturbation theory with a field and Allen–Feldman sums in our DFT code (100 atoms): 357 s on 16 vCPUs (AMD EPYC)."]}